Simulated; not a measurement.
{"material": "amorphous Mg₀.₆Ti₀.₄O₁.₄ on 4H-SiC", "family": "amorphous insulators on GaN and silicon carbide", "design": {"channel": "4H-SiC", "host": "Mg", "guest": "Ti", "share": 0.4, "nitrogen": 0}, "what": "band alignment of amorphous Mg₀.₆Ti₀.₄O₁.₄ on 4H-SiC(0001)", "method": "The line-up is the mean of 10 stacks in r²SCAN, and the insulator's edges are the median of 6 vibrating cells in dielectric-dependent PBE0. All were quenched with the learned potential PET-MAD. The channel's edges are HSE06's, with spin–orbit coupling. The code is our DFT code, but for the channel's lattice and spin–orbit shift and the permittivity, which are VASP's. The interfaces are abrupt, with no interlayer. A stack has a gap if r²SCAN gives it over 0.3 eV at its one k-point. The others are averaged in, and the barriers are unsound if they are the majority. The optical permittivity is from r²SCAN in VASP.", "check_against_measurements": {"summary": "Barriers for holes were compared with 18 photoemission values from three groups, mostly of simple oxides on GaN. A change of insulator within one group's values was 0.63 eV off, against 1.03 eV for predicting no change, but among the metal oxides alone it was hardly better than predicting no change. Barriers for electrons failed the same check (1.6 eV off, no better than no change), and oxynitrides, the interface's own dipole and the other properties are unchecked.", "properties": {"barrier for holes": {"bar": "missed, with an error in a change of 0.63 eV, where 0.5 was allowed and predicting no change gives 1.03", "least_change_taken_as_resolved": "0.65 eV"}}, "failed": {"barrier for electrons": "an error in a change of 1.63 eV, against a bar of 0.50 and 1.60 for predicting no change"}}, "known_limit": "Against 12 measured cases on GaN and SiC, ten of this method's conduction edges were within about 0.8 eV, as often high as low. MgO's was about 3 eV too low, and that of an oxide of Al and Ti 1.5 eV too high. So a change in the barrier for electrons between insulators was no better than predicting none.", "caveats": ["By our own rule, a cell is partly crystallised if its cations' strongest Bragg peak is over half a perfect crystal's. Glassy ones have 0.15 to 0.4 of it, and some lie between.", "The hybrid's gaps of these glasses can miss those of real films by about 2 eV either way. Silica's is 9.9 eV against a measured 8.9 (Afanas'ev and Stesmans, 2000), and MgO's barriers on GaN are 2.3 eV for holes and 0.1 for electrons, against a measured 1.2 and 2.8 (Supardan and colleagues, 2019)."], "why_null": "On GaN, this method put the conduction edge about 3 eV too low for MgO, and 1.5 eV too high for an oxide of Al and Ti, so it gives no barrier for electrons for insulators like those.", "percent_of_stacks_with_a_gap": 100.0, "channel_gap_ev": 3.137, "values": {"electron_barrier_ev": null, "hole_barrier_ev": 2.552, "insulator_gap_ev": 5.851, "density_g_cm3": 3.265, "optical_permittivity": 3.624}, "standard_errors_of_sampling": {"electron_barrier_ev": null, "hole_barrier_ev": 0.1, "insulator_gap_ev": 0.092, "density_g_cm3": 0.037, "optical_permittivity": 0.035}, "partly_crystallised_but_counted_with_the_rest": {"stacks": "1 of 10", "cells_of_the_glass": "0 of 6"}, "definitions": "The barrier for holes is the channel's valence edge less the insulator's, and that for electrons is the insulator's conduction edge less the channel's. By our own rule, the glass's valence edge passes over one filled level for every 20 anions, which in oxides usually puts it 0.2 to 0.7 eV under the highest, and with nitrogen can put it further. Its conduction edge passes over up to as many empty levels that are spread over fewer than ten atoms.", "run_times": ["r²SCAN and HSE06 on the channel's crystal in our DFT code (8 atoms): 8 s on 16 vCPUs (Intel Xeon).", "melt, quench and vibrations of the glass with PET-MAD, 6 runs (120 atoms): 4,976 to 8,808 s each on 4 vCPUs (AMD EPYC).", "r²SCAN relaxation of the glass in our DFT code, 6 runs (120 atoms): 245 to 860 s each on 16 vCPUs (AMD EPYC, Intel Xeon).", "levels of the glass in our DFT code, once with HSE06 and twice with dielectric-dependent PBE0, 6 runs (120 atoms): 356 to 1,437 s each on 16 vCPUs (AMD EPYC, Intel Xeon).", "melt and quench of the insulator on the channel with PET-MAD, 10 runs (288 atoms): 766 to 1,817 s each on 16 vCPUs (AMD EPYC, Intel Xeon).", "r²SCAN relaxation of the stack in our DFT code, 10 runs (384 atoms): 194 to 613 s each on 16 vCPUs (AMD EPYC, Intel Xeon)."]}